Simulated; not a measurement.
{"formula": "MnZn3", "space_group": "Pm-3m", "property": "surface energy and work function", "of": {"face": "(1 0 0)", "terminations": ["2 Zn, with MnZn at 1.91 Å beneath it as cut", "MnZn, with 2 Zn at 1.91 Å beneath it as cut"]}, "method": {"name": "r²SCAN on a slab", "program": "dft", "known_error": "In our r²SCAN tests on four faces of Fe and Ni, work functions were 0.25 to 1.0 eV too low, and Fe's mean surface energy matched measurement; other magnets' are untested."}, "notes": ["The slab was started in the crystal's magnetic order, and no other was tried at the face.", "The surface stress is rough: in our test on one face of a metal, it went from 0.8 to 1.9 N/m with the mesh and the thickness.", "The moments are sizes, for each element's outermost atoms, however deep those lie. Each is within a sphere whose radius is about 0.4 of its atom's shortest bond, so a change in that bond at the face changes the value by that alone.", "The cut breaks 27.7 Mn–Zn (2.70 Å) and 27.7 Zn–Zn (2.70 Å) bonds per nm², for the two new faces together.", "The slab's two sides differ, so its energy and stress are their means, and any pair of numbers is in the order of the terminations.", "The slab is bare and stoichiometric. A learned potential (PET-OMat) chose its cut and starting positions, from which r²SCAN relaxed it, with its middle held. A reconstruction may have been missed, and no other thickness was tried.", "The remaining notes are on the crystal's structure and ground state.", "r²SCAN can give a metal moments that are too large, or that the real one lacks, and can choose the wrong order."], "caution": "The crystal's structure or ground state is in some doubt; see the notes after the results.", "structure": {"cell": {"a": 3.809}, "sites": [["Mn", "1a", 0, 0, 0], ["Zn", "3c", 0, 0.5, 0.5]], "relaxed_in": "r²SCAN", "starting_structure": "a measured one from the Crystallography Open Database", "slab": {"atoms": 24, "thickness_A": 11.5, "surface_cell": {"a": 5.38, "b": 5.38, "gamma": 90.0}}}, "values": {"mean_surface_energy_J_per_m2": 1.39, "work_function_eV": [4.3, 4.43], "mean_tensile_surface_stress_averaged_over_directions_N_per_m": 0.6, "outer_atoms_move_out_from_slab_middle_A": [{"Zn": -0.06}, {"Mn": 0.0, "Zn": -0.01}], "moment_within_spheres_of_topmost_atoms_μB": [{"Mn": 3.57}, {"Mn": 4.03}], "their_moment_within_spheres_in_the_crystal_μB": [{"Mn": 3.55}, {"Mn": 3.55}]}, "ground_state": {"method": "r²SCAN", "program": "dft", "energy_above_hull_meV_per_atom": 0, "magnetic_order": "antiferromagnetic"}, "notes_on_the_results": {"notes": ["The remaining notes are on the crystal's structure and ground state.", "In its magnetic order, a distortion strains the crystal by up to 0.4%, which is averaged out in the structure that is given."]}, "run_times": {"this_property": ["The learned potential PET-OMat, first guess at the structure, which DFT may not use (8 atoms): 8 s on 4 vCPUs (Intel Xeon).", "The learned potential PET-OMat, screening and relaxations of candidate slabs, 3 runs (at most 96 atoms): from 22 s (1 face) to 1.7 min (8 faces) on 16 vCPUs, summing to 2.8 min.", "r²SCAN relaxation in a fixed cell, 5 runs (spin-polarised, cell with vacuum): from 22 s (24 atoms, 49 k-points, 4 steps) to 78 s (32 atoms, 35 k-points, 5 steps) on 16 vCPUs (AMD EPYC), summing to 4.0 min.", "r²SCAN single point, 9 runs (spin-polarised): from 11 s (8 atoms, 2,057 k-points) to 94 s (32 atoms, 88 k-points, cell with vacuum) on 16 vCPUs (AMD EPYC), summing to 6.2 min.", "Together these used 3.5 vCPU-hours.", "These runs were for 5 cuts of its faces together."]}}